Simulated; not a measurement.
{"formula": "Sc2IrO6", "space_group": "P4_2/mnm", "property": "band gap", "method": {"name": "HSE06, without phonons or spin–orbit coupling", "program": "dft", "known_error": "In our one test on a magnet of a 4d or 5d metal HSE06's gap was about 2 eV wider than the measured one, and in 44 magnetic insulators of 3d metals it missed by 0.7 eV on average."}, "notes": ["Whether the gap is direct is judged in the zone of the magnetic cell, which is twice as large as the crystal's primitive cell and folds its bands.", "HSE06 with spin–orbit coupling isn't set up here for magnets.", "Spin–orbit coupling, which is left out, may change this gap.", "The remaining notes are on the crystal's structure and ground state.", "The ground state's band edges weren't searched for again with spin–orbit coupling, so its gap with that may be too wide. The ground state's two gaps alone don't show whether spin–orbit coupling has inverted the bands.", "The magnetic orders were compared without spin–orbit coupling, which is strong on Ir, and can change which is lowest.", "r²SCAN can choose the wrong magnetic order, or give one to a crystal that really has none."], "caution": "Some of these results are doubtful; see the notes after them.", "values": {"band_gap_eV": 1.52, "gap_type": "indirect", "least_direct_gap_eV": 1.58, "band_gap_with_spin_orbit_eV": null}, "structure": {"cell": {"a": 4.741, "c": 9.351}, "sites": [["Sc", "4e", 0, 0, 0.3332], ["Ir", "2a", 0, 0, 0], ["O", "4f", 0.2887, 0.2887, 0], ["O", "8j", 0.3097, 0.3097, 0.3467]], "relaxed_in": "r²SCAN", "starting_structure": "a calculated one from the Alexandria database"}, "ground_state": {"method": "r²SCAN", "program": "dft", "energy_above_hull_meV_per_atom": 47, "band_gap_eV": 0.34, "band_gap_with_spin_orbit_eV": 0.26, "magnetic_order": "antiferromagnetic"}, "notes_on_the_results": {"notes": ["HSE06 can hold up moments and open a false gap in a compound of a 4d or 5d metal that is really a metal, as many ruthenates and molybdates are."]}, "run_times": {"this_property": ["HSE06 single point with band energies (36 atoms, 3×3×3 k-mesh, bands at 8 k-points, spin-polarised): 67 s on 32 vCPUs (AMD EPYC)."]}}